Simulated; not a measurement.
{"formula": "In2GeTe6", "space_group": "C2/c", "property": "band gap", "method": {"name": "HSE06, without phonons or spin–orbit coupling, but for the values that name the coupling", "program": "dft", "known_error": "In our tests on 150 semiconductors to which it gave 1 to 4 eV, HSE06 missed the measured gap by 0.3 eV on average, and was up to about 1 eV too narrow in ionic ones."}, "notes": ["HSE06's band edges were sought on its k-mesh, at points where the ground state's bands lie at or near their edges, and where its own levels pointed to a narrower gap. So a place that symmetry doesn't fix is usually taken from those bands, and is only rough.", "The change that spin–orbit coupling makes to the gap is from HSE06 made self-consistent with it.", "Coordinates of k are in the reciprocal axes of the conventional cell."], "values": {"band_gap_eV": 1.25, "gap_type": "indirect", "valence_top_at": "near k = (0.71, 0, 0.14)", "conduction_bottom_at": "near k = (0.57, 0, −0.26)", "least_direct_gap_eV": 1.38, "least_direct_gap_at": "zone-boundary point k = (0.5, 0.5, 0)", "band_gap_with_spin_orbit_eV": 1.25, "least_direct_gap_with_spin_orbit_eV": 1.29}, "structure": {"cell": {"a": 14.448, "b": 13.701, "c": 7.856, "beta": 119.39}, "sites": [["In", "8f", 0.2032, 0.1089, 0.453], ["Ge", "4e", 0, 0.3569, 0.25], ["Te", "8f", 0.082, 0.058, 0.6351], ["Te", "8f", 0.12, 0.4497, 0.5709], ["Te", "8f", 0.1386, 0.2649, 0.1845]], "relaxed_in": "r²SCAN+rVV10", "starting_structure": "a calculated one from the Alexandria database"}, "ground_state": {"method": "r²SCAN+rVV10", "program": "dft", "energy_above_hull_meV_per_atom": 119, "band_gap_eV": 0.9, "band_gap_with_spin_orbit_eV": 0.91, "magnetic_order": "none"}, "run_times": {"this_property": ["HSE06 single point with band energies, 2 runs (18 atoms): 38 s (12 k-points, bands at 2 k-points) and 55 s (18 k-points, bands at 11 k-points) on 32 vCPUs (AMD EPYC).", "HSE06+SOC single point with band energies (18 atoms, 12 k-points, bands at 2 k-points): 12 min on 8 vCPUs (AMD EPYC).", "Together these used 2.5 vCPU-hours."]}}